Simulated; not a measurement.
{"material": "P-3m1 NiTe₂(0001) on Pnma CoB(001)", "family": "joints between two conductors", "design": {"substrate": "CoB", "film": "NiTe2", "fit": 1}, "method": "One abrupt interface between two stoichiometric slabs in vacuum, at 0 K, with the film strained to the substrate. Indices are on the axes of each space group's standard setting. Each crystal was relaxed beforehand in r²SCAN+rVV10 in VASP. The learned potential PET-MAD ranked its faces and endings, and with D3 chose the arrangement, and but for magnetic metals and some other magnets set the film's thinning and inner displacements and each slab's far face, which DFT holds as they are. r²SCAN+rVV10 in our DFT code (PAW, 480 eV, dipole correction) relaxed up to 6 Å on each side of the interface, and the same atoms of each slab alone, for up to three pairs of endings. The values are those of the pair with the highest work of separation less the cost of its two cuts, which is the potential's less what the bare slabs gain in DFT.", "check_against_measurements": {"summary": "The works were compared with published values for 30 pairs. The 6 pairs of solid elements, whose values rest on estimated surface energies, were 0.27 J/m² off (root mean square), but the 24 of a metal on a carbide, nitride or boride, mostly measured as liquid drops and then raised by 28% (the median by which the solid metals' calculated surface energies exceed their liquids' measured surface tensions), were 1.3 J/m² too high on average, and their differences hardly beat predicting none (1.15 against 1.26 J/m²). The work functions of 41 faces, nearly all of elements, were 0.31 eV off, and 0.11 eV too low on average. Works between other compounds, and the distance, are unchecked. About a fifth of the library was added after this comparison: most of its magnets, ordered alloys and semimetals, every crystal of over 24 atoms, and those with Pr, Nd or a noble gas.", "properties": {"work of separation": {"bar": "missed, with an error in a change of 1.18 J/m², against a bar of 0.45 and 1.44 for predicting no change", "least_change_taken_as_resolved": "1.45 J/m²"}, "contact potential": {"bar": "missed, with an error in a change of 0.41 eV, against a bar of 0.30 and 0.82 for predicting no change", "least_change_taken_as_resolved": "0.45 eV"}}}, "warnings": ["Nothing tests how far the two crystals would react in time, or whether this interface could be grown. Other faces, endings or oxygen contents can give very different values."], "substrate": {"formula": "CoB", "space_group": "Pnma", "lattice_lengths_A": [5.106, 3.041, 3.88], "face": "(001)", "cells_in_the_ending": 1, "outer_planes_before_relaxing": "CoB, CoB at 1.0 Å, CoB at 1.9 Å, CoB at 2.9 Å", "on_the_relaxed_bare_face": "each element's outermost atom lies at a depth of 0.0 Å for Co and 0.0 Å for B", "bare_work_function_eV": 5.21}, "film": {"formula": "NiTe2", "space_group": "P-3m1", "lattice_lengths_A": [3.849, 3.849, 5.288], "face": "(0001)", "cells_in_the_ending": 1, "outer_planes_before_relaxing": "Te, Ni at 1.3 Å, Te at 2.6 Å", "on_the_relaxed_bare_face": "each element's outermost atom lies at a depth of 0.0 Å for Te and 1.3 Å for Ni", "note": "The lattice lengths are the unstrained crystal's, and the bare levels the strained film's.", "bare_work_function_eV": 4.7}, "fit": "7 cells of NiTe₂(0001) on 6 of CoB(001), with [1-540] along [100], in 93.2 Å² and 207 atoms; the film is strained by +3.4% and +0.3% in the plane and −2.5% along its normal", "values": {"work_of_separation_J_per_m2": 1.68, "shortest_distance_across_A": 2.3, "contact_potential_eV": -0.51}, "standard_errors": {"work_of_separation_J_per_m2": 0.05, "contact_potential_eV": 0.14}, "definitions": {"work_of_separation_J_per_m2": "The energy to part the interface into two relaxed slabs, with the film still strained.", "shortest_distance_across_A": "The shortest distance between an atom of the substrate and one of the film.", "contact_potential_eV": "The film's work function less the substrate's, on the bare faces that join.", "standard_errors": "Rough allowances for tied endings, a field in a slab, charge in r²SCAN's bands or a semimetal's gap on the k-mesh. They aren't statistical, and leave out the method's own error."}, "search": ["the learned potential PET-MAD, with D3's dispersion, relaxed 32 placings of 2 pairs of endings, and has a work of separation of 1.80 J/m² for this one", "CoB ends, before relaxing and in one cell of its face, in CoB, CoB at 1.0 Å, CoB at 1.9 Å, CoB at 2.9 Å", "NiTe₂ ends, before relaxing and in one cell of its face, in Te, Ni at 1.3 Å, Te at 2.6 Å"], "other_endings": ["in the same DFT with CoB ending in another arrangement of the same planes, which ranks 0.05 J/m² behind: contact potential −0.22 eV and work of separation 1.57 J/m², with a bare work function of 4.92 eV for CoB and Te–B nearest across (its joined cell's furthest atom, of Te, moved 0.64 Å)", "another pair of endings ties with the first, in this ranking or in the potential's alone, so its values could have come first"], "bonding": "shortest distance across 2.30 Å (Te–B, the film's atom first); contacts within 1.17 times their covalent radii and 0.7 Å of both atoms' shortest: Te–B 3.2 per nm² at 2.30–2.58 Å, Te–Co 12.9 per nm² at 2.39–3.06 Å", "structure": {"cell_A": [[0.0, 10.211, 0.0], [-9.123, -5.106, 0.0], [0.0, 0.0, 40.32]], "symbols": "Co B B Co Co B B Co Co B B Co Co B B Co Co B B Co Co B B Co Co B B Co Co B B Co Co B B Co Co B B Co Co B B Co Co B B Co Co B B Co Co B B Co Co B B Co Co B B Co Co B B Co Co B B Co Co B B Co Co B B Co Co B B Co Co B B Co Co B B Co Co B B Co Co B B Co Co B B Co Co B B Co Co B B Co Co B B Co Co B B Co Co B B Co Co B B Co Co B B Co Co B B Co Co B B Co Co B B Co Te Ni Te Te Ni Te Te Ni Te Te Ni Te Te Ni Te Te Ni Te Te Ni Te Te Ni Te Te Ni Te Te Ni Te Te Ni Te Te Ni Te Te Ni Te Te Ni Te Te Ni Te Te Ni Te Te Ni Te Te Ni Te Te Ni Te Te Ni Te Te Ni Te", "substrate_atoms": 144, "positions_from_the_learned_potential_A": [[-3.8, 3.6, 7.43], [-5.32, 4.87, 7.42], [-3.8, 0.35, 8.03], [-5.32, 1.63, 8.3], [-5.32, 4.14, 9.3], [-3.8, 2.75, 9.25], [-5.32, 2.35, 10.22], [-3.8, 0.93, 10.22], [-3.8, 3.47, 11.2], [-5.32, 4.94, 11.18], [-3.8, 0.17, 12.15], [-5.32, 1.65, 12.15], [-5.32, 4.2, 13.1], [-3.8, 2.72, 13.11], [-5.32, 2.39, 14.06], [-3.78, 0.92, 14.06], [-3.8, 3.47, 15.03], [-5.32, 4.92, 15.03], [-3.8, 0.2, 16.03], [-5.32, 1.59, 15.91], [-5.29, 4.19, 16.96], [-3.82, 2.75, 16.97], [-5.35, 2.36, 17.76], [-3.9, 1.05, 17.93], [-3.8, -1.5, 7.43], [-5.32, -0.23, 7.42], [-3.8, 5.45, 8.03], [-5.32, 6.74, 8.3], [-5.32, -0.96, 9.3], [-3.8, 7.86, 9.25], [-5.32, -2.76, 10.22], [-3.8, 6.03, 10.22], [-3.8, -1.63, 11.2], [-5.32, -0.17, 11.18], [-3.8, 5.27, 12.15], [-5.32, 6.75, 12.15], [-5.32, -0.9, 13.1], [-3.8, 7.82, 13.11], [-5.32, -2.71, 14.07], [-3.8, 6.03, 14.05], [-3.77, -1.61, 15.05], [-5.31, -0.2, 15.01], [-3.8, 5.3, 15.97], [-5.3, 6.72, 15.95], [-5.33, -0.9, 16.93], [-3.79, 7.96, 17.03], [-5.31, -2.69, 17.8], [-3.78, 6.14, 17.87], [-0.76, 3.6, 7.43], [-2.28, 4.87, 7.42], [-0.76, 0.35, 8.03], [-2.28, 1.63, 8.3], [-2.28, 4.14, 9.3], [-0.76, 2.75, 9.25], [-2.28, 2.35, 10.22], [-0.76, 0.93, 10.22], [-0.76, 3.47, 11.2], [-2.28, 4.94, 11.18], [-0.76, 0.17, 12.15], [-2.28, 1.65, 12.15], [-2.28, 4.2, 13.1], [-0.76, 2.72, 13.11], [-2.28, 2.39, 14.07], [-0.76, 0.92, 14.08], [-0.78, 3.47, 15.04], [-2.28, 4.91, 15.03], [-0.75, 0.21, 16.06], [-2.27, 1.62, 15.99], [-2.3, 4.16, 17.0], [-0.77, 2.82, 17.06], [-2.3, 2.34, 17.86], [-0.73, 1.1, 18.05], [-0.76, 8.71, 7.43], [-2.28, -0.23, 7.42], [-0.76, 5.45, 8.03], [-2.28, 6.74, 8.3], [-2.28, -0.96, 9.3], [-0.76, 7.86, 9.25], [-2.28, 7.45, 10.22], [-0.76, 6.03, 10.22], [-0.76, 8.58, 11.2], [-2.28, -0.17, 11.18], [-0.76, 5.27, 12.15], [-2.28, 6.75, 12.15], [-2.28, -0.9, 13.1], [-0.76, 7.82, 13.11], [-2.27, 7.5, 14.07], [-0.76, 6.03, 14.05], [-0.76, 8.62, 15.07], [-2.27, -0.17, 15.07], [-0.78, 5.29, 16.0], [-2.28, 6.71, 15.93], [-2.27, -0.89, 17.07], [-0.75, 7.96, 17.04], [-2.28, 7.45, 17.76], [-0.76, 6.21, 17.84], [-6.84, -1.5, 7.43], [-8.36, -0.23, 7.42], [-6.84, 5.45, 8.03], [-8.36, -3.48, 8.3], [-8.36, -0.96, 9.3], [-6.84, -2.36, 9.25], [-8.36, -2.76, 10.22], [-6.84, 6.03, 10.22], [-6.84, -1.63, 11.2], [-8.36, -0.17, 11.18], [-6.84, 5.27, 12.15], [-8.36, -3.46, 12.15], [-8.36, -0.9, 13.1], [-6.84, -2.39, 13.11], [-8.37, -2.72, 14.08], [-6.85, 6.03, 14.08], [-6.85, -1.64, 15.03], [-8.37, -0.2, 15.01], [-6.83, 5.31, 16.03], [-8.38, -3.47, 16.0], [-8.38, -0.89, 16.94], [-6.84, -2.23, 17.08], [-8.33, -2.68, 17.86], [-6.79, 6.16, 17.86], [-6.84, 3.6, 7.43], [-8.36, 4.87, 7.42], [-6.84, 0.35, 8.03], [-8.36, 1.63, 8.3], [-8.36, 4.14, 9.3], [-6.84, 2.75, 9.25], [-8.36, 2.35, 10.22], [-6.84, 0.93, 10.22], [-6.84, 3.47, 11.2], [-8.36, 4.94, 11.18], [-6.84, 0.17, 12.15], [-8.36, 1.65, 12.15], [-8.36, 4.2, 13.1], [-6.84, 2.72, 13.11], [-8.37, 2.39, 14.07], [-6.84, 0.92, 14.04], [-6.86, 3.5, 15.05], [-8.36, 4.94, 15.07], [-6.85, 0.17, 15.96], [-8.36, 1.59, 15.93], [-8.36, 4.2, 17.05], [-6.84, 2.83, 17.02], [-8.35, 2.32, 17.79], [-6.82, 1.05, 17.79], [-4.65, -1.03, 32.9], [-4.2, 1.18, 31.61], [-2.46, -0.26, 30.36], [-4.59, -0.94, 27.69], [-4.16, 1.26, 26.42], [-2.41, -0.19, 25.15], [-4.5, -0.93, 22.56], [-4.15, 1.19, 21.07], [-2.42, -0.2, 19.61], [-7.26, -3.94, 32.9], [-6.81, -1.74, 31.61], [-5.06, 7.03, 30.36], [-7.2, -3.86, 27.69], [-6.76, -1.66, 26.42], [-5.02, 7.1, 25.15], [-7.25, -3.86, 22.51], [-6.74, -1.63, 21.37], [-4.94, 7.13, 20.02], [-3.35, 5.54, 32.9], [-2.9, 7.74, 31.61], [-1.15, 6.3, 30.36], [-3.29, 5.63, 27.69], [-2.85, 7.82, 26.42], [-1.11, 6.37, 25.15], [-3.27, 5.64, 22.56], [-2.76, 7.88, 21.32], [-0.94, 6.49, 20.23], [-0.74, 8.46, 32.9], [-0.29, 0.45, 31.61], [-7.67, 4.12, 30.36], [-0.68, 8.54, 27.69], [-0.25, 0.53, 26.42], [-7.63, 4.18, 25.15], [-0.58, 8.73, 22.51], [-0.25, 0.64, 21.07], [-7.68, 4.53, 19.57], [-5.95, 2.62, 32.9], [-5.51, 4.83, 31.61], [-3.76, 3.39, 30.36], [-5.9, 2.71, 27.69], [-5.46, 4.91, 26.42], [-3.72, 3.46, 25.15], [-5.75, 2.79, 22.35], [-5.43, 5.02, 21.3], [-3.42, 4.1, 19.4], [-2.04, 1.89, 32.9], [-1.6, 4.1, 31.61], [-8.97, -2.45, 30.36], [-1.99, 1.98, 27.69], [-1.55, 4.18, 26.42], [-8.93, -2.38, 25.15], [-2.09, 2.01, 22.29], [-1.52, 4.3, 21.28], [-8.87, -2.22, 20.05], [-8.56, -0.3, 32.9], [-8.11, 1.91, 31.61], [-6.37, 0.47, 30.36], [-8.5, -0.21, 27.69], [-8.06, 1.99, 26.42], [-6.32, 0.54, 25.15], [-8.46, -0.21, 22.71], [-7.98, 2.01, 21.46], [-6.36, 0.56, 20.08]], "relaxed_positions_A": [[-3.8, 3.6, 7.43], [-5.32, 4.87, 7.42], [-3.8, 0.35, 8.03], [-5.32, 1.63, 8.3], [-5.32, 4.14, 9.3], [-3.8, 2.75, 9.25], [-5.32, 2.35, 10.22], [-3.8, 0.93, 10.22], [-3.8, 3.47, 11.2], [-5.32, 4.94, 11.18], [-3.8, 0.17, 12.15], [-5.32, 1.65, 12.15], [-5.32, 4.2, 13.1], [-3.8, 2.72, 13.11], [-5.32, 2.38, 14.07], [-3.78, 0.9, 14.08], [-3.81, 3.46, 15.04], [-5.33, 4.91, 15.04], [-3.78, 0.2, 16.04], [-5.31, 1.58, 15.94], [-5.3, 4.23, 17.0], [-3.82, 2.76, 16.94], [-5.33, 2.38, 17.79], [-3.87, 1.07, 17.94], [-3.8, -1.5, 7.43], [-5.32, -0.23, 7.42], [-3.8, 5.45, 8.03], [-5.32, 6.74, 8.3], [-5.32, -0.96, 9.3], [-3.8, 7.86, 9.25], [-5.32, -2.76, 10.22], [-3.8, 6.03, 10.22], [-3.8, -1.63, 11.2], [-5.32, -0.17, 11.18], [-3.8, 5.27, 12.15], [-5.32, 6.75, 12.15], [-5.32, -0.9, 13.1], [-3.8, 7.82, 13.11], [-5.32, -2.72, 14.08], [-3.81, 6.02, 14.07], [-3.78, -1.63, 15.06], [-5.31, -0.21, 15.03], [-3.8, 5.3, 16.0], [-5.31, 6.71, 15.97], [-5.3, -0.84, 16.99], [-3.8, 7.93, 17.01], [-5.32, -2.67, 17.81], [-3.82, 6.15, 17.93], [-0.76, 3.6, 7.43], [-2.28, 4.87, 7.42], [-0.76, 0.35, 8.03], [-2.28, 1.63, 8.3], [-2.28, 4.14, 9.3], [-0.76, 2.75, 9.25], [-2.28, 2.35, 10.22], [-0.76, 0.93, 10.22], [-0.76, 3.47, 11.2], [-2.28, 4.94, 11.18], [-0.76, 0.17, 12.15], [-2.28, 1.65, 12.15], [-2.28, 4.2, 13.1], [-0.76, 2.72, 13.11], [-2.28, 2.38, 14.08], [-0.76, 0.9, 14.11], [-0.78, 3.47, 15.05], [-2.29, 4.91, 15.04], [-0.75, 0.19, 16.1], [-2.26, 1.63, 16.0], [-2.3, 4.21, 17.02], [-0.77, 2.84, 17.04], [-2.3, 2.38, 17.87], [-0.75, 1.11, 18.06], [-0.76, 8.71, 7.43], [-2.28, -0.23, 7.42], [-0.76, 5.45, 8.03], [-2.28, 6.74, 8.3], [-2.28, -0.96, 9.3], [-0.76, 7.86, 9.25], [-2.28, 7.45, 10.22], [-0.76, 6.03, 10.22], [-0.76, 8.58, 11.2], [-2.28, -0.17, 11.18], [-0.76, 5.27, 12.15], [-2.28, 6.75, 12.15], [-2.28, -0.9, 13.1], [-0.76, 7.82, 13.11], [-2.28, 7.5, 14.07], [-0.76, 6.02, 14.07], [-0.76, 8.6, 15.09], [-2.27, -0.18, 15.09], [-0.78, 5.29, 16.01], [-2.28, 6.71, 15.95], [-2.3, -0.88, 17.12], [-0.75, 7.99, 17.08], [-2.29, 7.44, 17.79], [-0.77, 6.22, 17.88], [-6.84, -1.5, 7.43], [-8.36, -0.23, 7.42], [-6.84, 5.45, 8.03], [-8.36, -3.48, 8.3], [-8.36, -0.96, 9.3], [-6.84, -2.36, 9.25], [-8.36, -2.76, 10.22], [-6.84, 6.03, 10.22], [-6.84, -1.63, 11.2], [-8.36, -0.17, 11.18], [-6.84, 5.27, 12.15], [-8.36, -3.46, 12.15], [-8.36, -0.9, 13.1], [-6.84, -2.39, 13.11], [-8.37, -2.72, 14.09], [-6.86, 6.02, 14.09], [-6.84, -1.65, 15.05], [-8.37, -0.21, 15.03], [-6.84, 5.31, 16.04], [-8.39, -3.47, 16.02], [-8.39, -0.83, 16.99], [-6.84, -2.2, 17.09], [-8.34, -2.65, 17.88], [-6.8, 6.18, 17.88], [-6.84, 3.6, 7.43], [-8.36, 4.87, 7.42], [-6.84, 0.35, 8.03], [-8.36, 1.63, 8.3], [-8.36, 4.14, 9.3], [-6.84, 2.75, 9.25], [-8.36, 2.35, 10.22], [-6.84, 0.93, 10.22], [-6.84, 3.47, 11.2], [-8.36, 4.94, 11.18], [-6.84, 0.17, 12.15], [-8.36, 1.65, 12.15], [-8.36, 4.2, 13.1], [-6.84, 2.72, 13.11], [-8.37, 2.39, 14.08], [-6.84, 0.91, 14.07], [-6.85, 3.48, 15.06], [-8.37, 4.93, 15.09], [-6.85, 0.16, 16.0], [-8.36, 1.59, 15.96], [-8.32, 4.21, 17.1], [-6.83, 2.84, 17.05], [-8.35, 2.31, 17.83], [-6.8, 1.06, 17.85], [-4.67, -0.95, 32.94], [-4.22, 1.25, 31.65], [-2.48, -0.19, 30.41], [-4.61, -0.87, 27.73], [-4.18, 1.33, 26.46], [-2.43, -0.12, 25.19], [-4.5, -0.9, 22.63], [-4.17, 1.22, 21.14], [-2.43, -0.16, 19.63], [-7.28, -3.87, 32.94], [-6.83, -1.67, 31.65], [-5.08, 7.1, 30.41], [-7.22, -3.78, 27.73], [-6.78, -1.59, 26.46], [-5.04, 7.17, 25.19], [-7.25, -3.83, 22.59], [-6.76, -1.59, 21.44], [-4.94, 7.17, 20.05], [-3.37, 5.61, 32.94], [-2.92, 7.82, 31.65], [-1.17, 6.38, 30.41], [-3.31, 5.7, 27.73], [-2.87, 7.9, 26.46], [-1.13, 6.44, 25.19], [-3.29, 5.65, 22.56], [-2.78, 7.93, 21.33], [-0.95, 6.5, 20.26], [-0.76, 8.53, 32.94], [-0.31, 0.52, 31.65], [-7.69, 4.19, 30.41], [-0.7, 8.62, 27.73], [-0.27, 0.6, 26.46], [-7.65, 4.26, 25.19], [-0.6, 8.76, 22.57], [-0.26, 0.65, 21.14], [-7.7, 4.56, 19.62], [-5.98, 2.69, 32.94], [-5.53, 4.9, 31.65], [-3.78, 3.46, 30.41], [-5.92, 2.78, 27.73], [-5.48, 4.98, 26.46], [-3.74, 3.53, 25.19], [-5.76, 2.83, 22.39], [-5.46, 5.05, 21.32], [-3.45, 4.07, 19.43], [-2.07, 1.96, 32.94], [-1.62, 4.17, 31.65], [-8.99, -2.38, 30.41], [-2.01, 2.05, 27.73], [-1.57, 4.25, 26.46], [-8.95, -2.31, 25.19], [-2.09, 2.04, 22.34], [-1.51, 4.31, 21.29], [-8.86, -2.23, 20.08], [-8.58, -0.22, 32.94], [-8.13, 1.98, 31.65], [-6.39, 0.54, 30.41], [-8.52, -0.14, 27.73], [-8.09, 2.06, 26.46], [-6.34, 0.61, 25.19], [-8.49, -0.18, 22.78], [-8.0, 2.05, 21.5], [-6.38, 0.6, 20.15]], "largest_force_eV_per_A": 0.031}, "run_times": ["structure search with the learned potential PET-MAD and D3 (207 atoms): 316 s on 16 vCPUs (AMD EPYC).", "r²SCAN+rVV10 relaxation of a slab in our DFT code, 5 runs (63 to 207 atoms): 84 to 715 s each on 16 vCPUs (AMD EPYC).", "r²SCAN+rVV10 single point of a slab in our DFT code, 5 runs (63 to 207 atoms): 82 to 710 s each on 16 vCPUs (AMD EPYC)."]}